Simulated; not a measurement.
{"formula": "BiTeO4", "space_group": "C2", "property": "electric field gradients and quadrupole couplings", "method": {"name": "r²SCAN", "program": "dft", "known_error": "In our tests on 74 crystals, 83 quadrupole couplings of various elements lay typically 10% from the measured ones, and within 25% four times in five, though small ones can be far off."}, "notes": ["The gradients are for atoms at rest. Vzz is the tensor's principal value of largest size. A coupling is the size of eQVzz/h, for the isotope's tabulated quadrupole moment Q (Stone, IAEA, INDC(NDS)-0833, 2021, and for Bi arXiv:2503.19488). A site's number counts its element's sites in the structure's order. The gradients are calculated with harder PAW data than usual, which can change the gradients at elements other than Bi by about a tenth.", "Spin–orbit coupling is left out, which can move the gradients at and beside Bi and Te. In our tests it moved some heavy elements' by next to nothing, and Bi's in Bi₂Se₃ by over half.", "The remaining notes are on the crystal's structure and ground state.", "With spin–orbit coupling a gap in r²SCAN is usually too narrow, so it needn't be nearer the real one than the gap without."], "caution": "Some of these results are doubtful; see the notes after them.", "values": {"sites": {"Bi1": {"Vzz_1e21_V_per_m2": 5.72, "asymmetry": 0.02, "Vzz_axis": "at 67° to its shortest bond (to O)", "isotope": "209Bi", "quadrupole_coupling_size_MHz": 58.4, "highest_NQR_line_MHz": 9.73}, "Bi2": {"Vzz_1e21_V_per_m2": -18.1, "asymmetry": 0.66, "Vzz_axis": "along b", "isotope": "209Bi", "quadrupole_coupling_size_MHz": 185, "highest_NQR_line_MHz": 29.7}, "Bi3": {"Vzz_1e21_V_per_m2": -31.3, "asymmetry": 0.28, "Vzz_axis": "at 58° to its shortest bond (to O)", "isotope": "209Bi", "quadrupole_coupling_size_MHz": 319, "highest_NQR_line_MHz": 52.8}, "Te1": {"Vzz_1e21_V_per_m2": 10.1, "asymmetry": 0.19}, "Te2": {"Vzz_1e21_V_per_m2": -54.6, "asymmetry": 0.17}, "O1": {"Vzz_1e21_V_per_m2": 11.3, "asymmetry": 0.73, "isotope": "17O", "quadrupole_coupling_size_MHz": 6.98, "highest_NQR_line_MHz": 1.93}, "O2": {"Vzz_1e21_V_per_m2": 10.1, "asymmetry": 0.68, "isotope": "17O", "quadrupole_coupling_size_MHz": 6.24, "highest_NQR_line_MHz": 1.74}, "O3": {"Vzz_1e21_V_per_m2": 10.7, "asymmetry": 0.62, "isotope": "17O", "quadrupole_coupling_size_MHz": 6.62, "highest_NQR_line_MHz": 1.86}, "O4": {"Vzz_1e21_V_per_m2": 12.6, "asymmetry": 0.51, "isotope": "17O", "quadrupole_coupling_size_MHz": 7.8, "highest_NQR_line_MHz": 2.24}, "O5": {"Vzz_1e21_V_per_m2": 10.9, "asymmetry": 0.3, "isotope": "17O", "quadrupole_coupling_size_MHz": 6.78, "highest_NQR_line_MHz": 2.0}, "O6": {"Vzz_1e21_V_per_m2": 12.1, "asymmetry": 0.71, "isotope": "17O", "quadrupole_coupling_size_MHz": 7.48, "highest_NQR_line_MHz": 2.08}, "O7": {"Vzz_1e21_V_per_m2": 10.9, "asymmetry": 0.53, "isotope": "17O", "quadrupole_coupling_size_MHz": 6.72, "highest_NQR_line_MHz": 1.92}, "O8": {"Vzz_1e21_V_per_m2": 8.99, "asymmetry": 0.97, "isotope": "17O", "quadrupole_coupling_size_MHz": 5.57, "highest_NQR_line_MHz": 1.48}}}, "structure": {"cell": {"a": 12.788, "b": 5.608, "c": 10.306, "beta": 114.56}, "sites": [["Bi", "2a", 0, 0, 0], ["Bi", "2b", 0, 0.0673, 0.5], ["Bi", "4c", 0.2251, 0.5085, 0.0986], ["Te", "4c", -0.0006, 0.552, 0.2493], ["Te", "4c", 0.2328, 0.6301, 0.6354], ["O", "4c", 0.0685, 0.767, 0.4058], ["O", "4c", 0.0784, 0.331, 0.9065], ["O", "4c", 0.1003, 0.6675, 0.1662], ["O", "4c", 0.0989, 0.3019, 0.3584], ["O", "4c", 0.1033, 0.7924, 0.874], ["O", "4c", 0.111, 0.4527, 0.6699], ["O", "4c", 0.1833, 0.9416, 0.6541], ["O", "4c", 0.1849, 0.148, 0.1585]], "relaxed_in": "r²SCAN", "starting_structure": "a calculated one from the Alexandria database"}, "ground_state": {"method": "r²SCAN", "program": "dft", "energy_above_hull_meV_per_atom": 0, "magnetic_order": "none"}, "notes_on_the_results": {"notes": ["By Löwdin's projections, Bi1's p orbital along the axis of Vzz holds 0.48 electrons, and the two across it 0.50 each on average; Bi2's p orbital along the axis of Vzz holds 0.54 electrons, and the two across it 0.48 each on average; Bi3's p orbital along the axis of Vzz holds 0.61 electrons, and the two across it 0.51 each on average. These counts move charge from anions to cations, so they compare only between sites with like neighbours, and to about 0.03 electron. In our tests an imbalance of under 0.2 electron followed the gradient poorly.", "Where the asymmetry is near 1, Vzz's sign and axis say little.", "The remaining notes are on the crystal's structure and ground state.", "Without spin–orbit coupling, a wide gap in r²SCAN of an oxide of Bi is typically within about 10% of the measured edge of absorption."]}, "run_times": {"this_property": ["r²SCAN single point with electric field gradients (24 atoms, 120 k-points, 800 eV cutoff): 27 s on 16 vCPUs (AMD EPYC).", "r²SCAN single point (24 atoms, 120 k-points): 24 s on 16 vCPUs (AMD EPYC).", "Together these used 14 vCPU-minutes."]}}